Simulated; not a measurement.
{"formula": "CaPtP", "space_group": "I4_1md", "property": "optical response and colour of a metal", "method": {"name": "r²SCAN", "program": "dft", "known_error": "In our tests on 21 metals, its reflectance near 633 nm missed the measured one by 4 percentage points in the median, but by 19 to 28 in copper, TiN and AuAl₂, and in an earlier test by 38 in VN."}, "notes": ["The spectrum is that of independent particles, without local fields or spin–orbit coupling. The free electrons' damping isn't calculated, but taken as 0.1 eV. The transitions between bands are smeared by 0.1 eV, and their lifetimes, which would smooth peaks and dips, are left out.", "A reflectance is a flat surface's at normal incidence, and the colour is that of its mirror reflection in daylight. They and ε are means over polarisations. The film is free-standing and has that mean ε, and the sunlight is AM1.5G. The sphere is far smaller than the wavelength, and a value for a range is a mean over photon energy.", "The lowest plasmon is taken as the first energy at which ε₁ rises through zero with an ε₂ under 2, or under 5 if that zero is sharp. The strongest peak of energy loss can lie far higher. Over 8 eV ε₁ often grazes zero, so the plasmon can be many eV wide, and another zero could have counted. Its energy hasn't been tested against measurement."], "caution": "The crystal's structure or ground state is in some doubt; see the notes after the results.", "structure": {"cell": {"a": 4.113, "c": 41.848}, "sites": [["Ca", "4a", 0, 0, 0], ["Ca", "4a", 0, 0, 0.1668], ["Ca", "4a", 0, 0, 0.333], ["Pt", "4a", 0, 0, 0.5282], ["Pt", "4a", 0, 0, 0.6938], ["Pt", "4a", 0, 0, 0.8618], ["P", "4a", 0, 0, 0.4721], ["P", "4a", 0, 0, 0.6382], ["P", "4a", 0, 0, 0.8054]], "relaxed_in": "r²SCAN", "starting_structure": "a calculated one from the Open Quantum Materials Database"}, "values": {"unscreened_plasma_energy_of_free_electrons_eV": 3.31, "least_unscreened_plasma_energy_over_polarisations_eV": 2.35, "polarisation_of_plasmon_and_onset": "across c", "lowest_plasmon_eV": 14.57, "interband_onset_eV": null, "reflectance_percent": {"450 nm": 37, "550 nm": 43, "633 nm": 47, "650 nm": 49}, "permittivity_at_633_nm": {"ε1": -5.4, "ε2": 12}, "interband_ε2": {"0.5 eV": 54, "0.75 eV": 30, "1 eV": 17, "1.25 eV": 21, "1.5 eV": 20, "2 eV": 11, "3 eV": 6.5, "5 eV": 5.2}, "plasmonic_quality_−ε1/ε2_at_633_nm": 0.46, "colour_CIELAB": {"L*": 72, "a*": 3, "b*": 7, "C*": 8}, "sunlight_absorbed_by_an_opaque_piece_percent": 47, "daylight_through_a_10_nm_film_percent": 46, "width_of_hyperbolic_range_eV": 0.0, "absorption_of_a_small_sphere_in_water_um2_per_um3": {"400 to 700 nm": 24, "700 to 1350 nm": 9.4}, "mean_interband_ε2_from_800_to_2500_nm": 26}, "ground_state": {"method": "r²SCAN", "program": "dft", "energy_above_hull_meV_per_atom": 22, "magnetic_order": "none"}, "notes_on_the_results": {"notes": ["The free electrons' plasma energy is 3.31 eV (3.7 across c and 2.4 along c). The plasmon is given for light polarised across c, where the crystal conducts best. That polarisation's ε₁ first rises through zero at 1.99 eV, but with an ε₂ of 6.1 that is too damped to count as a plasmon. The lowest zero that is sharp, or has little loss, is the plasmon at 14.57 eV.", "Up to 8 eV, the mean ε₂ of the transitions between bands has a local peak of 7.6 at 3.4 eV. For light polarised across c, the ε₂ of the transitions between bands is already over 1 at 0.3 eV, the lowest energy that is looked at, so no onset is given. A clear window, in which it stays under 1 just above the plasmon, is looked for only where the plasmon lies under 5 eV.", "At 633 nm, by axis, ε is −0.40 + 6.2i across c and −15 + 23i along c. Depending on the polarisation, it reflects 36% across c and 71% along c, a contrast of 35 points.", "Between 0.5 and 5 eV, a small sphere of it in water absorbs with its most prominent peak at 3.65 eV, where its cross-section for each volume is 48 μm² per μm³ and ε is −0.82 + 4.0i for the polarisation that absorbs most. The sphere's plasmon needs ε₁ near −3.5 and a small ε₂.", "From 1.99 eV to 3.74 eV, ε₁ is negative for one polarisation and positive for another, and that is the widest of several such stretches. But to count as hyperbolic it has to be larger in size than ε₂ in both, and no such range is 0.05 eV wide. Within that stretch it comes nearest at 2.84 eV, where ε is 4.8 + 5.5i across c and −5.3 + 5.8i along c.", "The remaining notes are on the crystal's structure and ground state.", "The crystal lies 22 meV per atom above another structure of this formula, one from the Materials Project in space group Pmc2_1."]}, "run_times": {"this_property": ["r²SCAN single point with independent-particle optics (18 atoms, 256 k-points, 128-point k-mesh for the optics, 264 bands, k·p interpolation between the k-points): 67 s on 16 vCPUs (AMD EPYC)."]}}